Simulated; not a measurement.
{"title": "On amorphous SiO₂ with 4.1 F per nm², HCl hands one Cl to one Si atom, and leaves with one of the surface's halogen atoms", "sort": "barrier of a ligand exchange", "process": "A model of a step in thermal atomic layer etching. Materials and reagents are varied systematically, so this pair needn't be a known or workable etch.", "equation": "F* + HCl → Cl* + HF", "notation": "A star marks what is bound to the surface. Each gas is the one written molecule, though some would condense or form dimers, as those of Al and Ga do strongly.", "surface": "amorphous SiO₂ with 4.1 F per nm². The reacting atom is one of the top Si atoms, chosen for its bonds to F. It starts with 3 O and 1 F as neighbours, of which 1 F is terminal. Only paths that hand the ligand to that atom were searched.", "series": [{"series": "On fluorides and fluorinated surfaces, HCl hands one Cl to a metal atom, and leaves with one of the surface's halogen atoms", "what_changes": "the surface", "here": "amorphous SiO₂ with 4.1 F per nm²"}, {"series": "On amorphous SiO₂ with 4.1 F per nm², a reagent hands one Cl to one Si atom, and leaves with one of the surface's halogen atoms", "what_changes": "the reagent", "here": "HCl"}, {"series": "On amorphous SiO₂ with 4.1 F per nm², HL hands one L to one Si atom, and leaves with one of the surface's halogen atoms", "what_changes": "the ligand L", "here": "Cl"}], "method": {"slab": "The slab was cut from a glass that the learned potential PET-MAD-S 1.6 quenched from the melt, and that r²SCAN+rVV10 relaxed to zero stress. Its lower part is held, and the cut bonds there are capped with H or OH. That potential chose which silanols to condense, and annealed the top, and r²SCAN+rVV10 then chose among several forms. F took the place of every silanol's OH, and one Si bears two. A search with that potential then led to a lower form of its top, which DFT confirmed and relaxed. For this record DFT relaxed all but the 43 held atoms of the slab's 95 (Si₂₉H₆O₅₄F₆), in a periodic cell of 12.05 by 12.04 Å at 91° (1.45 nm²) that is 25 Å high.", "dft": "Plane-wave PAW DFT, with a cutoff of 570 eV (around which the plane waves fade out), the Γ point alone, Gaussian smearing of 0.02 eV and a dipole correction. Each gas is one molecule in a box, at the same cutoff. Structures were converged on r²SCAN+rVV10's own forces, to 0.03 eV/Å unless a doubt says otherwise, by our optimiser, in which a learned potential only chooses the next point. Each energy is then a single point with a search for lower electronic states, magnetic ones included. The values in HSE06-D3(BJ), rev-vdW-DF2, RPBE and ωB97M-V are such single points on r²SCAN+rVV10's structures, and not those methods' own minima or saddles. RPBE has no dispersion term, so can put a state that dispersion binds, as it does a large adsorbed molecule, far too high.", "search": "Paths were searched with the potential PET-MAD (PET-MAD-S 1.6, learned from r²SCAN without spin), with D3(BJ) added. From 1 choice of reacting atoms it relaxed 216 poses with the bonds half made, tried to climb from 29 of them to saddles, and drove the bonds from 20 other starts, and found 47 paths, repeats included. 4 of the lowest paths were then tried in DFT. The record gives one that runs downhill from the gas if there is one, and otherwise the lowest, preferring those without side reactions. Each saddle has a negative curvature in DFT, and was followed down on both sides. A lower path, or another reaction altogether, may exist. Any barrier between the gas and the path's start wasn't searched for in DFT. Where a path's products lie above its saddle, it was ranked mostly by their energy in the potential. The potential also searched for deeper bound states, from about 30 starts in which the ligand had already passed. By the potential, none was deep enough for its rise to the products to exceed the path's largest.", "clusters": "A value “on a cluster” is the slab's in ωB97M-V, plus the named method's less ωB97M-V's on H4ClFO3Si, which is cut from each structure around the reacting atoms, with H on its 3 cut bonds. A gas is its own cluster. Those runs are the DFT code's, all-electron and scalar-relativistic, with the functionals in x2c-TZVPPall with added diffuse functions, and with no counterpoise correction. CCSD(T) is on restricted Hartree–Fock orbitals, with a frozen core and frozen natural orbitals, in x2c-TZVPPall, and MP2 adds the step to x2c-QZVPPall with diffuse functions, without extrapolating. Whatever the cluster leaves out, such as most of a molecule's binding by dispersion, stays the hybrid's. As a test of the cut, the change from r²SCAN+rVV10 to ωB97M-V in the barrier differs by 0.00 eV between cluster and slab, or 0% of that value.", "zero_point_terms": "They are harmonic, from the vibrations of 7 atoms at and around the reacting bonds, with all the others held.", "warnings": "The optimiser's points go through the program's interface for dynamics, which can warn of a trajectory's energy whenever the search jumps to an unrelated structure. A real change of electronic state at a given structure shows against its single point, and is then listed as a doubt."}, "known_errors": ["This sort missed our check against the temperatures at which chlorosilanes begin to exchange Cl for F on fluoride powders, which tests only an order. Over 14 cases, the path's highest point over the free reagent in r²SCAN+rVV10 put 16 of 22 like pairs (73%) in the measured order, where the mark was 75% and chance gives 50%. No other reagent or sort of surface was tested. Si(CH₃)₄, which doesn't react, lay above SiCl₄ on 5 of the 5 fluorides that have both values, where the mark was 5 of 6. No single step's measured barrier was found.", "A search with twice the effort and another seed led DFT to a highest saddle or a product over 0.1 eV lower in 8 of 28 repeated cases (by up to 1.19 eV), and to another sort of outcome in 3. On bare oxides alone, it found a lower one in 4 of 7. A finer k-mesh changed 14 cases' energies by 0.003 eV on average (0.4% of their mean size), and by at most 0.01.", "Molecules and crystals passed our check of the changes between like cases, against measured or tabulated enthalpies, which include the vibrations that these energies lack. r²SCAN+rVV10's mean errors, with their shares of the enthalpies' mean size, were 0.17 eV (5%) for 19 sublimations of halides, 0.10 eV (9%) for 13 gaseous dimers and adducts, 0.31 eV (33%) for 9 gas reactions that each exchange two to four F for Cl (half of it from InF₃ alone) and 0.33 eV (35%) for 4 reactions that form gaseous acetylacetonates. In the first two groups its values mostly lie above the enthalpies. On r²SCAN+rVV10's structures the four shares were 4, 8, 50 and 52% in HSE06-D3(BJ); 11, 10, 39 and 46% in rev-vdW-DF2; 43, 42, 41 and 53% in RPBE; 4, 5, 35 and 24% in ωB97M-V.", "Energies are electronic ones, extrapolated to no smearing, with no zero-point, thermal or entropy terms and no spin–orbit coupling. They hold for this slab and coverage, and the slab's size wasn't varied for this case."], "reacting_bonds": {"site_and_mechanism": "H goes to a terminal F of the same Si atom", "bonds_to_form": ["Cl97–Si75", "H96–F90"], "bonds_to_break": ["H96–Cl97"], "bonds_free_to_break_or_stay": ["F90–Si75"]}, "outcome": "One saddle was found on the path.", "values": [{"quantity": "barrier", "definition": "The energy of the saddle less that of the adsorbed complex. The path itself starts 0.12 eV above the latter, and no barrier between those two was calculated.", "eV": {"r²SCAN+rVV10": 1.86, "CCSD(T) on a cluster": 2.19, "HSE06-D3(BJ)": 1.96, "rev-vdW-DF2": 1.8, "RPBE": 1.71, "ωB97M-V": 2.01}, "agreement": "The slab's 4 methods with dispersion span 0.21 eV, or 11% of r²SCAN+rVV10's value.", "zero_point_term_to_add_eV": {"r²SCAN+rVV10": -0.05}}, {"quantity": "saddle's energy from the gas", "definition": "The energy of the saddle less that of the reactants apart. It's negative where the saddle lies below the gas's level.", "eV": {"r²SCAN+rVV10": 1.58, "CCSD(T) on a cluster": 1.92, "HSE06-D3(BJ)": 1.65, "rev-vdW-DF2": 1.55, "RPBE": 1.87, "ωB97M-V": 1.73}, "agreement": "The slab's 4 methods with dispersion agree on the sign, and span 0.18 eV, or 11% of r²SCAN+rVV10's value. RPBE, without dispersion, has the same sign as r²SCAN+rVV10.", "zero_point_term_to_add_eV": {"r²SCAN+rVV10": -0.01}}, {"quantity": "reverse barrier", "definition": "The energy of the saddle less that of the path's end.", "eV": {"r²SCAN+rVV10": 1.34, "CCSD(T) on a cluster": 1.61, "HSE06-D3(BJ)": 1.43, "rev-vdW-DF2": 1.27, "RPBE": 1.34, "ωB97M-V": 1.49}, "agreement": "The slab's 4 methods with dispersion span 0.22 eV, or 16% of r²SCAN+rVV10's value.", "zero_point_term_to_add_eV": {"r²SCAN+rVV10": -0.08}}, {"quantity": "largest rise", "definition": "Each method's own largest rise from one state to a later one, between the reactants and the products, among the states that it calculated. In r²SCAN+rVV10 it's from the adsorbed complex to the saddle.", "eV": {"r²SCAN+rVV10": 1.86, "CCSD(T) on a cluster": 2.19, "HSE06-D3(BJ)": 1.96, "rev-vdW-DF2": 1.8, "RPBE": 1.87, "ωB97M-V": 2.01}, "agreement": "The slab's 4 methods with dispersion span 0.21 eV, or 11% of r²SCAN+rVV10's value.", "zero_point_term_to_add_eV": {"r²SCAN+rVV10": -0.05}}, {"quantity": "adsorption energy", "definition": "The energy of the adsorbed complex less that of the reactants apart. It's negative where the gas binds, before it reacts. Only places near the reacting sites were searched.", "eV": {"r²SCAN+rVV10": -0.29, "CCSD(T) on a cluster": -0.27, "HSE06-D3(BJ)": -0.31, "rev-vdW-DF2": -0.25, "RPBE": 0.16, "ωB97M-V": -0.28}, "agreement": "The slab's 4 methods with dispersion agree on the sign, and span 0.06 eV, or 21% of r²SCAN+rVV10's value. RPBE, without dispersion, has the opposite sign to r²SCAN+rVV10.", "zero_point_term_to_add_eV": {"r²SCAN+rVV10": 0.04}}, {"quantity": "reaction energy", "definition": "The energy of the products apart less that of the reactants apart. It's negative where the step releases energy. The surface after was relaxed from this path's end, and may not be in its lowest form.", "eV": {"r²SCAN+rVV10": 0.57, "CCSD(T) on a cluster": 0.59, "HSE06-D3(BJ)": 0.47, "rev-vdW-DF2": 0.52, "RPBE": 0.52, "ωB97M-V": 0.54}, "agreement": "The slab's 4 methods with dispersion agree on the sign, and span 0.10 eV, or 18% of r²SCAN+rVV10's value. RPBE, without dispersion, has the same sign as r²SCAN+rVV10.", "zero_point_term_to_add_eV": {"r²SCAN+rVV10": 0.03}}, {"quantity": "reaction energy before anything leaves", "definition": "The energy of the path's end less that of the reactants apart.", "eV": {"r²SCAN+rVV10": 0.24, "CCSD(T) on a cluster": 0.31, "HSE06-D3(BJ)": 0.22, "rev-vdW-DF2": 0.28, "RPBE": 0.53, "ωB97M-V": 0.24}, "agreement": "The slab's 4 methods with dispersion agree on the sign, and span 0.06 eV, or 25% of r²SCAN+rVV10's value. RPBE, without dispersion, has the same sign as r²SCAN+rVV10.", "zero_point_term_to_add_eV": {"r²SCAN+rVV10": 0.08}}, {"quantity": "desorption energy of what leaves", "definition": "The energy of the products apart less that of the path's end. It includes the surface's relaxation afterwards, and no barrier to it was searched for.", "eV": {"r²SCAN+rVV10": 0.34, "CCSD(T) on a cluster": 0.29, "HSE06-D3(BJ)": 0.25, "rev-vdW-DF2": 0.24, "RPBE": -0.01, "ωB97M-V": 0.3}, "agreement": "The slab's 4 methods with dispersion agree on the sign, and span 0.10 eV, or 29% of r²SCAN+rVV10's value.", "zero_point_term_to_add_eV": {"r²SCAN+rVV10": -0.05}}], "rate_constants": {"about": "log₁₀ of rates in s⁻¹ over one saddle at one site, by harmonic transition-state theory. Each takes its method's energies, and r²SCAN+rVV10's quantum vibrations of the atoms that the zero-point terms cover, with those under 50 cm⁻¹ raised to that. The spread is that of the methods with dispersion. It isn't the whole error, since tunnelling, other paths, anharmonic motion and the other atoms' entropy are left out. None is given where a barrier is too low for the theory, or from a molecule that the method binds by under 3kT. They haven't been checked against measurements, and aren't rates of growth or etching.", "tables": [{"of": "From the gas over the saddle. It's for a free site and an ideal gas at 1 Torr, and holds while adsorbed molecules mostly desorb again. None is given where they would mostly fill the site.", "rates": [{"celsius": 150, "log10_per_second": {"r²SCAN+rVV10": -16.0, "CCSD(T) on a cluster": -20.1, "HSE06-D3(BJ)": -16.8, "rev-vdW-DF2": -15.6, "RPBE": -19.4, "ωB97M-V": -17.8}, "spread_in_decades": 4.5}, {"celsius": 250, "log10_per_second": {"r²SCAN+rVV10": -12.4, "CCSD(T) on a cluster": -15.7, "HSE06-D3(BJ)": -13.0, "rev-vdW-DF2": -12.1, "RPBE": -15.2, "ωB97M-V": -13.9}, "spread_in_decades": 3.6}, {"celsius": 350, "log10_per_second": {"r²SCAN+rVV10": -9.9, "CCSD(T) on a cluster": -12.7, "HSE06-D3(BJ)": -10.5, "rev-vdW-DF2": -9.7, "RPBE": -12.3, "ωB97M-V": -11.2}, "spread_in_decades": 3.0}]}, {"of": "From the adsorbed complex over the saddle. The molecule can desorb instead, so this doesn't rank gases by how readily they react.", "rates": [{"celsius": 150, "log10_per_second": {"r²SCAN+rVV10": -9.7, "CCSD(T) on a cluster": -13.6, "HSE06-D3(BJ)": -10.8, "rev-vdW-DF2": -8.9, "RPBE": null, "ωB97M-V": -11.5}, "spread_in_decades": 4.7}, {"celsius": 250, "log10_per_second": {"r²SCAN+rVV10": -5.6, "CCSD(T) on a cluster": -8.8, "HSE06-D3(BJ)": -6.5, "rev-vdW-DF2": -5.0, "RPBE": null, "ωB97M-V": -7.1}, "spread_in_decades": 3.8}, {"celsius": 350, "log10_per_second": {"r²SCAN+rVV10": -2.8, "CCSD(T) on a cluster": -5.5, "HSE06-D3(BJ)": -3.6, "rev-vdW-DF2": -2.3, "RPBE": null, "ωB97M-V": -4.0}, "spread_in_decades": 3.2}]}, {"of": "Backwards from the path's end over the saddle. The molecule can desorb instead, so this doesn't rank gases by how readily they react.", "rates": [{"celsius": 150, "log10_per_second": {"r²SCAN+rVV10": -3.4, "CCSD(T) on a cluster": -6.6, "HSE06-D3(BJ)": -4.4, "rev-vdW-DF2": -2.5, "RPBE": null, "ωB97M-V": -5.2}, "spread_in_decades": 4.1}, {"celsius": 250, "log10_per_second": {"r²SCAN+rVV10": -0.6, "CCSD(T) on a cluster": -3.2, "HSE06-D3(BJ)": -1.4, "rev-vdW-DF2": 0.1, "RPBE": null, "ωB97M-V": -2.0}, "spread_in_decades": 3.3}, {"celsius": 350, "log10_per_second": {"r²SCAN+rVV10": 1.3, "CCSD(T) on a cluster": -0.9, "HSE06-D3(BJ)": 0.6, "rev-vdW-DF2": 1.9, "RPBE": null, "ωB97M-V": 0.1}, "spread_in_decades": 2.8}]}]}, "states": {"about": "All of these are r²SCAN+rVV10's, unless a key names another method. An atom's number is its place in the cell, and a bonded neighbour is any atom within about 1.3 times the sum of the covalent radii, which at a saddle can be a mere contact. Energies count from the surface before the step, with any arriving gas far away. An imaginary wavenumber is from DFT's curvature along a direction that the optimiser's model gave, so its size is a lower limit. Stiff vibrations are the harmonic ones above 1300 cm⁻¹, of the atoms around the reacting bonds alone. A slab's gap and edges are those of the whole thin slab at its k-points, surface states and underside included, so they aren't the material's own. Where a molecule has no bound empty level, its LUMO is a state of its box. The dipole is the whole cell's, and is positive where its positive end is on top.", "in_order": [{"state": "the surface before the step", "is": "a minimum", "lengths_Å": {"F90–Si75": 1.56}, "bonded_neighbours_Å": {"Si75": "F90 1.56, O89 1.61, O80 1.61, O73 1.61", "F90": "Si75 1.56"}, "bader_charges_e": {"Si75": 3.37, "F90": -0.85}, "gap_eV": {"r²SCAN+rVV10": 6.57, "HSE06-D3(BJ)": 7.71}, "band_edges_from_the_vacuum_eV": {"r²SCAN+rVV10": {"highest_filled": -9.01, "lowest_empty": -2.44}, "HSE06-D3(BJ)": {"highest_filled": -9.99, "lowest_empty": -2.28}}, "dipole_e_Å": -1.03}, {"state": "the arriving gas", "is": "a molecule of HCl", "lengths_Å": {"H96–Cl97": 1.28}, "stiff_vibrations_per_cm": [2969], "bonded_neighbours_Å": {"H96": "Cl97 1.28", "Cl97": "H96 1.28"}, "bader_charges_e": {"H96": 0.29, "Cl97": -0.29}, "homo_lumo_gap_eV": {"r²SCAN+rVV10": 7.77, "HSE06-D3(BJ)": 8.29}}, {"state": "the adsorbed complex", "is": "a minimum off the path, the lowest that was found with the gas whole, which may lie at another site", "energy_eV": -0.29, "lengths_Å": {"H96–Cl97": 1.29, "H96–O56": 2.06, "H96–Si62": 2.9}, "stiff_vibrations_per_cm": [2841], "bonded_neighbours_Å": {"O56": "Si41 1.63, Si62 1.63", "Si62": "O89 1.61, O49 1.62, O68 1.62, O56 1.63", "H96": "Cl97 1.29", "Cl97": "H96 1.29"}, "bader_charges_e": {"O56": -1.68, "Si62": 3.36, "H96": 0.33, "Cl97": -0.33, "sum over the atoms from the gas": 0.0}, "gap_eV": {"r²SCAN+rVV10": 6.18, "HSE06-D3(BJ)": 7.05}, "dipole_e_Å": -1.08}, {"state": "the path's start", "is": "a minimum", "energy_eV": -0.16, "lengths_Å": {"Cl97–Si75": 3.9, "H96–F90": 2.38, "H96–Cl97": 1.28, "F90–Si75": 1.57}}, {"state": "the saddle", "is": "a saddle", "energy_eV": 1.58, "lengths_Å": {"Cl97–Si75": 2.36, "H96–F90": 1.19, "H96–Cl97": 1.51, "F90–Si75": 1.82}, "angles_deg": {"H96–Cl97–Si75": 64, "F90–Si75–Cl97": 72, "Cl97–H96–F90": 135, "Si75–F90–H96": 90}, "imaginary_wavenumber_per_cm": 528, "stiff_vibrations_per_cm": [1534], "bonded_neighbours_Å": {"Si75": "O73 1.62, O89 1.63, O80 1.64, F90 1.82, Cl97 2.36", "F90": "H96 1.19, Si75 1.82", "H96": "F90 1.19, Cl97 1.51", "Cl97": "H96 1.51, Si75 2.36"}, "bader_charges_e": {"Si75": 3.31, "F90": -0.79, "H96": 0.58, "Cl97": -0.59}, "gap_eV": {"r²SCAN+rVV10": 6.55, "HSE06-D3(BJ)": 7.69}, "dipole_e_Å": -0.78}, {"state": "the path's end", "is": "a minimum", "energy_eV": 0.24, "lengths_Å": {"Cl97–Si75": 2.02, "H96–F90": 0.93, "H96–Cl97": 3.28, "F90–Si75": 3.37}, "stiff_vibrations_per_cm": [4002], "bonded_neighbours_Å": {"Si75": "O89 1.61, O73 1.62, O80 1.62, Cl97 2.02", "F90": "H96 0.93", "H96": "F90 0.93", "Cl97": "Si75 2.02"}, "bader_charges_e": {"Si75": 3.3, "F90": -0.74, "H96": 0.74, "Cl97": -0.78}, "gap_eV": {"r²SCAN+rVV10": 6.56, "HSE06-D3(BJ)": 7.59}, "dipole_e_Å": -0.84}, {"state": "the surface after the step", "is": "a minimum", "lengths_Å": {"Cl97–Si75": 2.01}, "bonded_neighbours_Å": {"Si75": "O89 1.61, O80 1.62, O73 1.62, Cl97 2.01", "Cl97": "Si75 2.01"}, "bader_charges_e": {"Si75": 3.3, "Cl97": -0.77}, "gap_eV": {"r²SCAN+rVV10": 6.57, "HSE06-D3(BJ)": 7.49}, "band_edges_from_the_vacuum_eV": {"r²SCAN+rVV10": {"highest_filled": -8.93, "lowest_empty": -2.36}, "HSE06-D3(BJ)": {"highest_filled": -9.68, "lowest_empty": -2.19}}, "dipole_e_Å": -0.96}, {"state": "the leaving gas", "is": "a molecule of HF", "lengths_Å": {"H96–F90": 0.92}, "stiff_vibrations_per_cm": [4091], "bonded_neighbours_Å": {"F90": "H96 0.92", "H96": "F90 0.92"}, "bader_charges_e": {"F90": -0.72, "H96": 0.72}, "homo_lumo_gap_eV": {"r²SCAN+rVV10": 9.74, "HSE06-D3(BJ)": 10.74}}]}, "structures": {"about": "Positions in Å of the reacting groups and the atoms that hold them, with the vacuum along +z. The minima and saddles are r²SCAN+rVV10's. The slab is periodic in its plane, so two bonded atoms may be printed a cell apart.", "the path's start": "O73 2.68 8.67 15.03; Si75 1.72 7.47 15.50; O80 0.29 8.03 15.96; O89 1.53 6.38 14.33; F90 2.38 6.74 16.73; H96 3.60 8.17 18.19; Cl97 3.69 9.45 18.22", "the saddle": "O73 2.75 8.66 15.12; Si75 1.84 7.39 15.54; O80 0.38 8.01 15.95; O89 1.39 6.43 14.31; F90 3.23 6.24 15.79; H96 3.15 6.42 16.97; Cl97 2.20 7.16 17.87", "the path's end": "O73 2.72 8.64 15.08; Si75 1.74 7.43 15.53; O80 0.32 8.05 15.98; O89 1.47 6.40 14.32; F90 4.55 6.04 14.28; H96 5.08 6.26 15.01; Cl97 2.56 6.44 17.09"}, "notes_on_the_results": {"doubts": ["This is one patch of 1.5 nm² of one glass, whose sites differ from each other and from other patches'. It has strained small rings, and hollows about 5 Å deep. Its highest filled level lies at its back."]}, "run_times": ["search for a molecule's low forms with the learned potential OrbMol-v2, 2 runs (2 atoms): 9 to 16 s each on 8 vCPUs (AMD EPYC).", "search for the step's paths with the learned potential PET-MAD and D3(BJ) (97 atoms): 1,497 s on 16 vCPUs (AMD EPYC).", "r²SCAN+rVV10 relaxation, with the learned potential PET-MAD choosing the steps, 8 runs (95 to 97 atoms): 46 to 107 s each on 16 vCPUs (AMD EPYC, Intel Xeon).", "r²SCAN+rVV10 single point, with a search for lower electronic states, 11 runs (95 to 97 atoms): 42 to 116 s each on 16 vCPUs (AMD EPYC, AMD EPYC 9755, Intel Xeon).", "r²SCAN+rVV10 relaxation of a molecule in the DFT code, with the learned potential PET-MAD choosing the steps, 3 runs (2 atoms): 9 to 53 s each on 8 vCPUs (AMD EPYC, Intel Xeon).", "r²SCAN+rVV10 single point of a molecule in the DFT code, with a search for lower electronic states, 5 runs (2 atoms): 14 to 37 s each on 8 vCPUs (AMD EPYC, AMD EPYC 9755).", "r²SCAN+rVV10 search for saddles and their ends in the DFT code, with the learned potential PET-MAD choosing the steps (97 atoms): 1,939 s on 16 vCPUs (Intel Xeon).", "rev-vdW-DF2 single point of a molecule in the DFT code, with a search for lower electronic states, 4 runs (2 atoms): 16 to 49 s each on 8 vCPUs (AMD EPYC, Intel Xeon).", "RPBE single point of a molecule in the DFT code, with a search for lower electronic states, 4 runs (2 atoms): 9 to 14 s each on 8 vCPUs (AMD EPYC, AMD EPYC 9755).", "HSE06-D3(BJ) single point of a molecule in the DFT code, with a search for lower electronic states, 4 runs (2 atoms): 17 to 60 s each on 8 vCPUs (AMD EPYC, Intel Xeon).", "ωB97M-V single point of a molecule in the DFT code, with a search for lower electronic states, 4 runs (2 atoms): 39 to 133 s each on 8 vCPUs (AMD EPYC, Intel Xeon).", "rev-vdW-DF2 single point, with a search for lower electronic states, 3 runs (95 atoms): 52 to 65 s each on 16 vCPUs (AMD EPYC, Intel Xeon).", "RPBE single point, with a search for lower electronic states, 3 runs (95 atoms): 19 to 64 s each on 16 vCPUs (AMD EPYC, Intel Xeon).", "HSE06-D3(BJ) single point, with a search for lower electronic states, 2 runs (95 atoms): 354 to 477 s each on 16 vCPUs (Intel Xeon).", "ωB97M-V single point, with a search for lower electronic states, 2 runs (95 atoms): 402 to 462 s each on 16 vCPUs (AMD EPYC).", "rev-vdW-DF2 single points on 4 structures in the DFT code, with a search for lower electronic states (97 atoms): 191 s on 16 vCPUs (Intel Xeon).", "RPBE single points on 4 structures in the DFT code, with a search for lower electronic states (97 atoms): 120 s on 16 vCPUs (Intel Xeon).", "HSE06-D3(BJ) single points on 4 structures in the DFT code, with a search for lower electronic states (97 atoms): 688 s on 16 vCPUs (AMD EPYC).", "ωB97M-V single points on 4 structures in the DFT code, with a search for lower electronic states (97 atoms): 4,215 s on 16 vCPUs (AMD EPYC 9755).", "r²SCAN+rVV10 force constants by finite differences in the DFT code, 5 runs (95 to 97 atoms): 219 to 432 s each on 16 vCPUs (AMD EPYC, Intel Xeon).", "r²SCAN+rVV10 force constants by finite differences in the DFT code, 2 runs (2 atoms): 25 to 83 s each on 8 vCPUs (AMD EPYC, AMD EPYC 9755).", "search for bound states with the learned potential PET-MAD and D3(BJ) (97 atoms): 193 s on 16 vCPUs (Intel Xeon).", "HSE06-D3(BJ) single point, with a search for lower electronic states (95 atoms): 13 s on one H200.", "ωB97M-V single point, with a search for lower electronic states (95 atoms): 22 s on one H200.", "search for low forms with the learned potential PET-MAD and D3(BJ) (95 atoms): 920 s on 16 vCPUs (Intel Xeon).", "r²SCAN+rVV10 relaxation of a molecule in the DFT code, with the learned potential OrbMol-v2 choosing the steps, 2 runs (2 atoms): 12 to 13 s each on 16 vCPUs (AMD EPYC).", "single points of a molecule or a capped cluster in HSE06-D3(BJ), ωB97M-V, r²SCAN+rVV10, in a triple-zeta basis, in the DFT code, 7 runs (2 to 10 atoms): 3 to 13 s each on 8 vCPUs (AMD EPYC, Intel Xeon).", "CCSD(T) of a molecule or a capped cluster in a triple-zeta basis, with MP2 in a quadruple-zeta one, in the DFT code, 4 runs (2 to 8 atoms): 4 to 38 s each on 8 vCPUs (AMD EPYC, Intel Xeon).", "CCSD(T) of a molecule or a capped cluster in a triple-zeta basis, with MP2 in a quadruple-zeta one, in the DFT code, 3 runs (10 atoms): 17 to 29 s each on 16 vCPUs (AMD EPYC, Intel Xeon)."]}